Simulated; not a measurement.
{"formula": "ZrCrFe", "space_group": "C2/m", "property": "plasma frequency and Fermi velocity", "method": {"name": "r²SCAN", "program": "The DFT code and BoltzTraP2 26.3.1", "known_error": "In our tests on 28 metals, its plasma frequencies missed the measured ones by 13% in the median and were mostly too high, most of all in the magnets Fe and FeSn, at 1.7 and 2.6 times the measured."}, "notes": ["BoltzTraP2 interpolated the bands from 595 irreducible k-points. The sums over the Fermi surface are at 300 K, without spin–orbit coupling. The plasma frequency is Drude's, unscreened. All electrons are taken to have one mean free path λ, which isn't calculated. Correlations that make electrons heavier are left out.", "These are the figures of the magnetic order that is given, and can change much with that order.", "The remaining notes are on the crystal's structure and ground state.", "r²SCAN puts the magnetic metals Cr, Fe and Co too low in energy beside many of their compounds, so one that has been made can seem unstable, most of all where that element is among its competing phases.", "r²SCAN can give a metal moments that are too large, or that the real one lacks, and can choose the wrong order."], "values": {"plasma_frequency_eV": 3.38, "rms_fermi_velocity_1e5_m_per_s": 3.13, "resistivity_times_mean_free_path_1e-16_ohm_m2": 14.6, "lowest_plasma_frequency_eV": 3.01, "highest_plasma_frequency_eV": 3.64, "resistivity_times_mean_free_path_along_best_axis_1e-16_ohm_m2": 13.0, "resistivity_times_mean_free_path_along_worst_axis_1e-16_ohm_m2": 17.2, "spin_polarisation_of_current_percent": 28}, "structure": {"cell": {"a": 8.623, "b": 5.094, "c": 5.041, "beta": 122.32}, "sites": [["Zr", "4i", 0.3761, 0, 0.6273], ["Cr", "2a", 0, 0, 0], ["Cr", "2c", 0, 0, 0.5], ["Fe", "4e", 0.25, 0.25, 0]], "relaxed_in": "r²SCAN", "starting_structure": "a calculated one from the Alexandria database"}, "ground_state": {"method": "r²SCAN", "program": "dft", "energy_above_hull_meV_per_atom": 107, "magnetic_order": "ferrimagnetic"}, "notes_on_the_results": {"notes": ["The plasma frequency is 3.64 eV at 8° from a, 3.46 along b and 3.01 at 8° from the normal to the ab plane, with a root mean square of 3.38.", "The resistivity times λ is 13.0 × 10⁻¹⁶ Ω m² at 14° from a, 14.2 along b and 17.2 at 14° from the normal to the ab plane, with a harmonic mean of 14.6.", "The mean plasma frequency is 2.70 eV for the majority spin and 2.03 eV for the minority spin, which add in squares. In these sums the two spins have 0.45 and 0.25 states per eV and atom, with root-mean-square velocities of 3.12 and 3.14 × 10⁵ m/s. With one relaxation time, the current's spin polarisation is 28%, in favour of the majority spin.", "The remaining notes are on the crystal's structure and ground state.", "The crystal's relaxation began in space group Imma with 6 atoms in the primitive cell, and didn't keep that symmetry."]}, "run_times": {"this_property": ["r²SCAN single point with band energies, 3 runs (6 atoms, 10×10×10 k-mesh, spin-polarised): from 15 s (bands at 320 k-points) to 34 s (bands at 595 k-points) on 16 vCPUs, summing to 72 s.", "BoltzTraP2, band interpolation and Boltzmann transport, 2 runs (6 atoms, 10 bands): 4 s (205 irreducible k-points) and 5 s (595 irreducible k-points) on 4 vCPUs (AMD EPYC).", "Together these used 20 vCPU-minutes."]}}